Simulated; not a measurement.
{"formula": "SiH3F", "space_group": "P2_1/c", "property": "relaxed structure and formation energy", "method": {"name": "r²SCAN+rVV10", "program": "dft", "known_error": "On molecular and organic crystals with hydrogen in our tests, none with a Hubbard U, it put 14 formation energies 0.1 eV per atom below their measured enthalpies, and made volumes 5% too small, on average. Its competing phases and elements may have used any of our builds. Put on one zero, their energies agreed within 0.13 meV per atom in nine of ten, but about one magnetic run in fifty ended in another state."}, "notes": ["A learned potential took the relaxation's first steps, and DFT finished it. No distortion of lower symmetry was looked for, except any that an order of spins or orbitals brings, so the crystal may be unstable against one.", "The hull is built from a list of measured and predicted phases of these elements, in the same method. Most of those were relaxed by a learned potential and then loosely by DFT, which in a few left the potential's cell as it was.", "The formation energy leaves out zero-point energy, which matters with so much hydrogen.", "The cohesive energy is relative to free atoms, and not to free molecules.", "A label such as H1 counts that element's sites, in the structure's order.", "The formation energy is relative to diamond Si, H₂ molecules and F₂ molecules.", "Our list of phases has no other structure of this formula, so none was compared.", "In a crystal of molecules, the gap in r²SCAN+rVV10 was typically 35 to 45% narrower than by G₀W₀ in our tests."], "structure": {"cell": {"a": 4.568, "b": 7.35, "c": 8.329, "beta": 117.64}, "sites": [["Si", "4e", 0.1023, 0.2307, 0.4088], ["H", "4e", 0.2242, 0.0797, 0.9434], ["H", "4e", 0.2435, 0.7198, 0.2343], ["H", "4e", 0.3268, 0.1087, 0.3775], ["F", "4e", 0.1026, 0.1629, 0.5943]], "relaxed_in": "r²SCAN+rVV10", "before_relaxation": {"source": "a calculated one from the Materials Project", "space_group": "P2_1/c", "cell": {"a": 4.866, "b": 7.994, "c": 8.65, "beta": 115.07}, "sites": [["Si", "4e", 0.1047, 0.2302, 0.4091], ["H", "4e", 0.2136, 0.0939, 0.9387], ["H", "4e", 0.2151, 0.7184, 0.2198], ["H", "4e", 0.3125, 0.1187, 0.3716], ["F", "4e", 0.1094, 0.1656, 0.5907]]}}, "values": {"formation_energy_eV_per_atom": -0.822, "energy_above_hull_meV_per_atom": 32, "cohesive_energy_eV_per_atom": 3.36, "band_gap_eV": 6.3, "gap_is_direct": false, "least_direct_gap_eV": 6.45, "density_g_per_cm3": 1.34, "volume_Å3_per_atom": 12.39, "magnetic_order": "none", "dimensions_of_bonding": 0, "is_polar": false, "nearest_neighbours_Å": {"Si–H": 1.47, "Si–F": 1.62}, "neighbours": {"Si": "3 H (2 at 1.47 and 1 at 1.48 Å) and 1 F at 1.62 Å [SiH₃F tetrahedron, angles 106 to 113°]", "H1": "1 Si at 1.48 Å", "H2": "1 Si at 1.47 Å", "H3": "1 Si at 1.47 Å", "F": "1 Si at 1.62 Å"}, "lowest_mixture_of_other_formulas": [{"formula": "H2", "space_group": "I4/mmm", "share_of_atoms": 0.533, "formation_energy_eV_per_atom": -0.004, "structure_is_from": "the Materials Project"}, {"formula": "SiHF3", "space_group": "Cm", "share_of_atoms": 0.333, "formation_energy_eV_per_atom": -2.557, "structure_is_from": "our own calculations"}, {"formula": "Si", "share_of_atoms": 0.133}], "energy_above_that_mixture_meV_per_atom": 32}, "notes_on_the_results": {"notes": ["The strongest bonds, judged by their lengths, form separate SiH₃F groups, and the shortest contact between those is H–H at 2.49 Å. Between atoms other than H it is Si–F at 2.73 Å.", "No moments survive from a start with parallel spins.", "The band gap is indirect, from Γ to a point near k = (0.29, 0, −0.03). The least direct gap lies at a point near k = (0.26, 0, −0.08). Here k is in the reciprocal axes of the conventional cell."]}, "run_times": {"relaxation_and_ground_state": ["r²SCAN+rVV10 single point (20 atoms, 45 k-points, spin-polarised): 7 s on 16 vCPUs (AMD EPYC).", "r²SCAN+rVV10 relaxation, 3 runs (20 atoms): from 5 s (45 k-points, 2 steps) to 14 s (45 k-points, 12 steps) on 16 vCPUs (AMD EPYC), summing to 27 s.", "r²SCAN+rVV10 single point with band energies, 3 runs (20 atoms, 45 k-points): from 5 s (bands at 104 k-points) to 8 s (bands at 20 k-points) on 16 vCPUs (AMD EPYC), summing to 19 s.", "Together these used 14 vCPU-minutes."]}}